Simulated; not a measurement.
{"formula": "Ca3Ni6PdPt2", "space_group": "R-3m", "property": "magnetic ground state among collinear orders", "method": {"name": "r²SCAN", "program": "dft", "known_error": "On metals of V to Ni other than oxides and halides in our tests, it told rightly whether a magnet has a net moment or is an antiferromagnet in 82 of 96, made strong magnets' net moments 14% too large on average, and gave moments to 13 of 22 that have no magnetic order. Its competing phases and elements may have used any of our builds. Put on one zero, their energies agreed within 0.13 meV per atom in nine of ten, but about one magnetic run in fifty ended in another state."}, "notes": ["The moments are spins alone, and a site's is that within a sphere whose radius is about 0.4 of its atom's shortest bond.", "A label such as Ca2 counts that element's sites, in the structure's order.", "The values with spin–orbit coupling rest on a further run, with no atom moved and the spins started along c. All the others leave it out.", "Moments that are too large can reverse the polarisation's sign, as they do in iron.", "In our tests r²SCAN made most magnetic metals' net moments too large, a few by over half. A weak moment can be several times too large, and even a large one may not be real."], "caution": "Some of these results are doubtful; see the notes after them.", "values": {"magnetic_order": "ferromagnetic", "kind_of_order_is_decided_in_this_method": false, "net_moment_μB_per_formula_unit": 3.05, "magnetisation_T": 0.19, "site_moments_μB": {"Ca2": -0.05, "Ni": 0.55, "Pd": 0.05, "Pt": 0.17}, "spin_polarisation_at_fermi_level_percent": -50, "with_spin_orbit": {"sizes_of_spin_moments_μB": {"Ni": 0.54, "Pt": 0.16}, "net_spin_moment_μB_per_formula_unit": 3.01}, "without_it_on_the_same_k_points": {"sizes_of_spin_moments_μB": {"Ni": 0.55, "Pt": 0.16}, "net_spin_moment_μB_per_formula_unit": 3.05}, "list_of_orders": [{"order": "parallel spins", "energy_meV_per_magnetic_atom": 0}, {"order": "spins opposed in none of the Ni–Ni pairs at 2.53 Å, none at 4.17 Å and all at 4.57 Å", "energy_meV_per_magnetic_atom": 0.4}, {"order": "spins opposed in none of the Ni–Ni pairs at 2.53 Å, all at 4.17 Å and none at 4.57 Å", "energy_meV_per_magnetic_atom": 6.2}, {"order": "spins opposed in none of the Ni–Ni pairs at 2.53 Å, all at 4.17 Å and all at 4.57 Å", "energy_meV_per_magnetic_atom": 7.7}]}, "structure": {"cell": {"a": 5.055, "c": 25.499}, "sites": [["Ca", "3a", 0, 0, 0], ["Ca", "6c", 0, 0, 0.1391], ["Ni", "18h", 0.1662, 0.8338, 0.2516], ["Pd", "3b", 0, 0, 0.5], ["Pt", "6c", 0, 0, 0.3322]], "relaxed_in": "r²SCAN", "starting_structure": "a calculated one from the Open Quantum Materials Database"}, "ground_state": {"method": "r²SCAN", "program": "dft", "energy_above_hull_meV_per_atom": 112}, "notes_on_the_results": {"notes": ["By their coarse meshes of k-points, the list's energies can be several meV off.", "The polarisation is averaged over about 0.1 eV, and is negative since it favours the minority spin.", "The magnetic order is undecided, since the lowest states are too close to rank with confidence. One of them has opposed spins and no net moment, and the values are for another.", "This is the lowest state found from 15 collinear starts. The list's distances and energies, per Ni, are from rougher runs with fewer k-points, on the structure relaxed from parallel spins. With the full k-points, and relaxed only where that promised a gain, the best other state lies 1.3 meV per Ni higher. The list leaves out further states, from +26 up."]}}